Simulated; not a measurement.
{"formula": "Lu2O2Se", "space_group": "P-3m1", "property": "band gap", "method": {"name": "HSE06, without phonons or spin–orbit coupling, but for the values that name the coupling", "program": "dft", "known_error": "In our tests on 150 semiconductors to which it gave 1 to 4 eV, HSE06 missed the measured gap by 0.3 eV on average, and was up to about 1 eV too narrow in ionic ones."}, "notes": ["The change that spin–orbit coupling makes to the gap is from HSE06 made self-consistent with it.", "In our tests on 16 gaps under 4 eV, HSE06 with the coupling was 0.2 eV narrower than measured on average, and it can be 1 eV narrower in an ionic crystal."], "values": {"band_gap_eV": 3.03, "gap_type": "indirect", "valence_top_at": "A", "conduction_bottom_at": "Γ", "least_direct_gap_eV": 3.11, "least_direct_gap_at": "Γ", "band_gap_with_spin_orbit_eV": 2.86, "least_direct_gap_with_spin_orbit_eV": 2.95}, "structure": {"cell": {"a": 3.742, "c": 6.68}, "sites": [["Lu", "2d", "1/3", "2/3", 0.2915], ["O", "2d", "1/3", "2/3", 0.6257], ["Se", "1a", 0, 0, 0]], "relaxed_in": "r²SCAN", "starting_structure": "a calculated one from the Materials Project"}, "ground_state": {"method": "r²SCAN", "program": "dft", "energy_above_hull_meV_per_atom": 0, "band_gap_eV": 2.51, "magnetic_order": "none"}, "run_times": {"this_property": ["HSE06 single point (5 atoms, 144 k-points): 7 s on 16 vCPUs (AMD EPYC).", "r²SCAN+SOC single point with band energies (5 atoms, 81 k-points, with a search for the band edges over many further k-points): 4 s on 16 vCPUs (Intel Xeon).", "HSE06+SOC single point (5 atoms, 144 k-points): 28 s on 16 vCPUs (AMD EPYC).", "Together these used 10 vCPU-minutes."]}}